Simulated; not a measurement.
{"formula": "Lu3Pd4", "space_group": "R-3", "property": "Bader charges", "method": {"name": "r²SCAN, with Bader's analysis of the density", "program": "our DFT code", "known_error": "In our tests on over 100 crystals, our DFT code's and VASP's mean charges of an element differed by 0.01 e in the median, and by about 0.3 e at most, in perchlorates, where our DFT code's match a calculation with all the electrons."}, "notes": ["Sites are numbered by element in the order of the structure's list, and are given only where an element's atoms differ by 0.05 e or more.", "A Bader charge is not an oxidation state: in a salt it's usually smaller, and in an alloy it also counts how the atoms share the space.", "Our own script averages the atoms' charges, and gives any maximum of the density on a bond between two like atoms of a non-metal or metalloid to those atoms.", "Electrons between the atoms, as in an electride, count as an atom's unless the density has a maximum there."], "values": {"mean_charges_e": {"Lu": 1.65, "Pd": -1.24}, "charges_of_unlike_sites_e": {"Pd1": -1.21, "Pd2": -1.0, "Pd3": -1.28}, "mean_basin_volumes_Å3": {"Lu": 14.3, "Pd": 23.0}}, "structure": {"cell": {"a": 12.864, "c": 5.655}, "sites": [["Lu", "18f", 0.0406, 0.2119, 0.2335], ["Pd", "3a", 0, 0, 0], ["Pd", "3b", 0, 0, 0.5], ["Pd", "18f", 0.05, 0.2656, 0.7195]], "relaxed_in": "r²SCAN", "starting_structure": "a calculated one from the Materials Project"}, "ground_state": {"method": "r²SCAN", "program": "our DFT code", "energy_above_hull_meV_per_atom": 0, "magnetic_order": "none"}, "run_times": {"this_property": ["Our DFT code, r²SCAN single point with Bader charges (14 atoms, 432 k-points): 32 s on 16 vCPUs (AMD EPYC)."]}}